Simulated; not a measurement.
{"subject": "A step of wet etching: the Hf–O bond of HfF₃–OHf(OH)₃, attacked in water by water, with 3 further water molecules", "context": "The cluster is a free molecule that stands for one site of HfO₂, with no lattice to hold it. A metal starts with at most four neighbours here, fewer than it has in many solids, and so may react far more easily than its film. Its levels include its uptake of water, which is taken to be fast, so they aren't like for like with a nonmetal's. It can take up only the case's own few waters, which it shares with any second metal, so it may still have too few. The etchant is met in rinses and every aqueous bath. Clusters and etchants are crossed systematically, so this needn't be a workable etch, and one step's rate isn't a film's etch rate.", "cluster_smiles": "[OH][Hf]([OH])([OH])[O:2][Hf:1]([F])([F])[F]", "etchant_smiles": "[OH2:3]", "numbered_atoms": "1 is the centre, 2 leaves it, and 3 or an atom like it attacks. Protons on N, O, S and halogens are free to move, so the names are of the starting forms.", "total_charge": 0, "method": {"search": "A learned potential (OrbMol-v2), with a correction for the solvent that we fitted to DFT, searched at random for the complexes, intermediates and saddles, with protons passing directly or by way of the other molecules. It kept only paths on which the named etchant breaks the named bond, though a water may bind the centre too, and which leave the cluster's other bonds whole. So an attack by another of the molecules, on another bond or on a capping group may be faster. It also left out structures with a further bridge to a metal, which can be much lower. Most of that search ran on a quicker network that we taught to copy the potential, which then refined the lowest. A second search tried more of the waters on each metal, and other ways of sharing them and their protons, at the minima and saddles of the likelier paths, and a third did so again at those that then seemed to decide the barrier. DFT converged those that seemed clearly lower, and ωB97M-V chose among them. B3LYP-D4 binds each of a metal's ligands about 10 kJ/mol more weakly than ωB97M-V. That, and its liking for H₃O⁺, were then allowed for in choosing those forms, the paths and the side wells. All structures are closed shells, so no path by way of radicals, or of the solid's own electrons and holes, was searched.", "structures_and_vibrations": "B3LYP-D4 in PySCF, in a C-PCM continuum of water with SMD's radii (but at least 2 Å for metals), then converged the lowest candidates, followed each saddle downhill to both its ends by relaxations in short steps, and gave the vibrations, by differences of its forces. Its basis is def2-SVP on H to F, and def2-TZVP on heavier atoms without the main groups' f functions, with diffuse functions on N, chalcogens and halogens. Every structure, vibration and energy here is from DFT or beyond. ", "energies": "Final energies are single points by PySCF, in the def2-TZVPD basis with density fitting, in SMD's continuum of water at 25 °C, with SMD18's radii for Br and I and at least 2 Å for each metal. Elements past Kr have def2's scalar-relativistic core potentials, and there is no other relativity, no spin–orbit coupling and no counterpoise correction. The second continuum is C-PCM, with 1.2 times the van der Waals radii (1.32 Å for H, and at least 2.4 Å for metals) and no surface tensions. The values in a vacuum are on the same structures. There most ions with two or more negative charges don't bind their last electrons, which only the basis holds in. CCSD(T) is a composite estimate of its basis limit in a vacuum, with ωB97M-V's solvation energy added: Hartree–Fock in quadruple zeta, MP2's correlation extrapolated from triple and quadruple zeta (both by PySCF), and Psi4's DLPNO-CCSD(T) less its local MP2 in triple zeta, with its normal cut-offs, but for a tight one on pairs and looser ones on triples. The bases are jun-cc-pV(n+d)Z for H, B to F and Al to Cl, cc-pwCVnZ for the d block, and aug-cc-pwCVnZ less its highest diffuse shell for the heavier p block, with core potentials from Cu on. The d block's outer cores and the heavier p block's d shells are correlated, and other cores are frozen. On 14 small reactions of ours, the local approximation was 0.014 eV (0.6% of their mean size) from canonical CCSD(T) on average, and at most 0.04 eV (3%), and bound every complex a little too weakly.", "charges_and_bond_orders": "Charges, Wiberg's bond orders (both in intrinsic atomic orbitals) and frontier levels are ωB97M-V's in SMD. Atoms are numbered by their lines in that point's own structure, and angles are in degrees.", "free_energies": "A free energy adds to each method's energy the zero-point and thermal terms of a rigid rotor and harmonic oscillator, with Grimme's free-rotor entropy for soft modes, at 1 mol/L. Each state is the lowest arrangement that was found for it, with no symmetry number or entropy of conformers, so values are for one bond. Changes of conformer and of hydrogen bonds, the moves of protons away from an intermediate's centre or within the reactants' and products' complexes, and a metal's uptake of water are all taken to be fast.", "barriers_and_rates": "The barrier is the largest rise in free energy along the path, from the separate reactants, their complex, or any intermediate that is reached before that rise's top. B3LYP-D4, with estimated thermal terms, judges which minima off the path are so reached. But where such a minimum seemed deep enough to raise the barrier, and its way in lay within about 30 kJ/mol of that top, ωB97M-V at 25 °C settles it for all methods. Every method's barrier is along the path that is lowest by ωB97M-V, which needn't be its own lowest. Rates are Eyring's, with no tunnelling or recrossing. The continuum is that of pure water at 25 °C at every temperature, which is a rough stand-in for a hot or concentrated bath, and its own entropy is counted in the energy. Bringing molecules together costs a gas's entropy here, so a barrier from the separate reactants probably grows too fast with temperature, by roughly 15 kJ/mol in 100 K, and these rates give no reliable activation energy."}, "known_errors": "These calculations missed their check against measurements, in every method. On 31 measured rates of molecules in water, ωB97M-V's barriers are 13 kJ/mol (17%) off on average, which is over a hundredfold in rate. It orders 49 of 53 clearly different pairs of molecules' rates rightly, but its differences are about as far off as the measured ones are large. Against 19 etch rates of Si, Ge and their compounds, each taken as one site's barrier, it's 27 kJ/mol (30%) off, and orders only 16 of 21 clear pairs rightly, so it doesn't predict selectivities. Its 22 activation energies are 30 kJ/mol (51%) too low on average. No molecule tested an oxidation, fluoride's attack on Si, or any bond of Si or Ge but Si–O, and nothing tested HfO₂, ZrO₂, a low-k film or any III–V compound but AlN. For metals, ωB97M-V's barriers are 15 kJ/mol (29%) too low on average for eight exchanges on dissolved Al and Ga. Against nine etch rates of metals' oxides they are 44 (54%) too low, and order only 8 of 14 clear pairs rightly. In our own tests, three new searches in place of the one, with an earlier and less thorough way of following them up, moved 102 barriers by 4 kJ/mol (6%) on average, 13 of them by over 10, and by at most 26. Converging and vibrating the structures again in a triple-zeta basis on every atom moved 21 smaller cases' barriers by 1.2 kJ/mol (1.4%) on average, and by at most 4. The forces leave out the grid's response. Adding it, on a finer grid, moved 34 structures' free energies by 0.3 kJ/mol on average (0.4% of a typical barrier), and by at most 3.", "separate_reactants": {"about": "The zero of every level is the cluster alone at 1 mol/L, and the etchant together with its waters at 13.8 mol/L, which is pure water's 55.3 shared among such clusters, each in the continuum. Its metal has taken up no more water there, so the other levels include any that it then binds.", "cluster": {"centre": "Hf6", "centre's_charge": 2.06, "centre's_neighbours": [{"atoms": "Hf6–O5", "group": "O(Hf), which leaves", "length_ang": 1.922, "bond_order": 1.01, "charge": -0.85, "hydrogen_bonds_accepted": 0}, {"atoms": "Hf6–F7", "group": "F", "length_ang": 1.956, "bond_order": 0.73, "charge": -0.57, "hydrogen_bonds_accepted": 0, "angle_from_the_leaving_atom": 108}, {"atoms": "Hf6–F8", "group": "F", "length_ang": 1.958, "bond_order": 0.73, "charge": -0.56, "hydrogen_bonds_accepted": 0, "angle_from_the_leaving_atom": 108}, {"atoms": "Hf6–F9", "group": "F", "length_ang": 1.957, "bond_order": 0.73, "charge": -0.56, "hydrogen_bonds_accepted": 0, "angle_from_the_leaving_atom": 107}], "highest_filled_eV": -11.268, "lowest_empty_eV": 0.466, "imaginary_modes_counted_as_real_per_cm": ["18i"]}, "etchant_with_its_waters": {"molecules": "4 H₂O", "highest_filled_eV": -11.552}}, "mechanism": "hydrolysis, in which the metal's uptake of water isn't counted as a step of its own", "lowest_path_found": [{"point": "the reactants' complex", "molecules": "Hf₂H₁₁O₈F₃", "free_energy_at_25_C_kJ_per_mol": {"ωB97M-V": -142.3, "PBE0-D3(BJ)": -111.0, "r²SCAN-D4": -133.0, "LC-ωPBE-D3(BJ)": -137.0, "ωB97M-V in C-PCM": -188.4}, "energy_without_thermal_terms_by_ωB97M-V_kJ_per_mol": -202.6, "centre": "Hf6", "centre's_charge": 1.86, "centre's_neighbours": [{"atoms": "Hf6–O5", "group": "OH(Hf), which leaves", "length_ang": 2.165, "bond_order": 0.48, "charge": -0.82, "hydrogen_bonds_accepted": 0}, {"atoms": "Hf6–F7", "group": "F", "length_ang": 1.999, "bond_order": 0.67, "charge": -0.59, "hydrogen_bonds_accepted": 0, "angle_from_the_leaving_atom": 171}, {"atoms": "Hf6–F8", "group": "F", "length_ang": 1.989, "bond_order": 0.69, "charge": -0.58, "hydrogen_bonds_accepted": 0, "angle_from_the_leaving_atom": 93}, {"atoms": "Hf6–F9", "group": "F", "length_ang": 2.017, "bond_order": 0.63, "charge": -0.61, "hydrogen_bonds_accepted": 0, "angle_from_the_leaving_atom": 90}, {"atoms": "Hf6–O10", "group": "OH", "length_ang": 2.077, "bond_order": 0.64, "charge": -0.86, "hydrogen_bonds_accepted": 1, "angle_from_the_leaving_atom": 86}, {"atoms": "Hf6–O13", "group": "OH₂", "length_ang": 2.26, "bond_order": 0.36, "charge": -0.73, "hydrogen_bonds_accepted": 0, "angle_from_the_leaving_atom": 84}]}, {"point": "saddle 1", "what": "Between the two ends of its descents, Hf6–O5 breaks.", "unstable_mode_per_cm": "97i", "that_mode_mostly_changes": ["O5–Hf6"], "free_energy_at_25_C_kJ_per_mol": {"ωB97M-V": -78.5, "PBE0-D3(BJ)": -53.0, "r²SCAN-D4": -74.0, "LC-ωPBE-D3(BJ)": -71.4, "ωB97M-V in C-PCM": -112.7}, "energy_without_thermal_terms_by_ωB97M-V_kJ_per_mol": -136.8, "centre": "Hf6", "centre's_charge": 1.89, "centre's_neighbours": [{"atoms": "Hf6–O5", "group": "OH(Hf), which leaves", "length_ang": 3.243, "bond_order": 0.06, "charge": -0.84, "hydrogen_bonds_accepted": 0}, {"atoms": "Hf6–F7", "group": "F", "length_ang": 2.045, "bond_order": 0.55, "charge": -0.58, "hydrogen_bonds_accepted": 1, "angle_from_the_leaving_atom": 82}, {"atoms": "Hf6–F8", "group": "F", "length_ang": 1.999, "bond_order": 0.66, "charge": -0.6, "hydrogen_bonds_accepted": 0, "angle_from_the_leaving_atom": 88}, {"atoms": "Hf6–F9", "group": "F", "length_ang": 2.009, "bond_order": 0.62, "charge": -0.6, "hydrogen_bonds_accepted": 1, "angle_from_the_leaving_atom": 60}, {"atoms": "Hf6–O10", "group": "OH", "length_ang": 2.058, "bond_order": 0.66, "charge": -0.85, "hydrogen_bonds_accepted": 1, "angle_from_the_leaving_atom": 75}, {"atoms": "Hf6–O13", "group": "OH", "length_ang": 1.985, "bond_order": 0.89, "charge": -0.86, "hydrogen_bonds_accepted": 0, "angle_from_the_leaving_atom": 172}]}, {"point": "the products' complex", "molecules": "HfH₅O₃F₃ + HfH₆O₅", "free_energy_at_25_C_kJ_per_mol": {"ωB97M-V": -94.4, "PBE0-D3(BJ)": -75.1, "r²SCAN-D4": -93.4, "LC-ωPBE-D3(BJ)": -93.1, "ωB97M-V in C-PCM": -138.8}, "energy_without_thermal_terms_by_ωB97M-V_kJ_per_mol": -155.6, "centre": "Hf6", "centre's_charge": 1.86, "centre's_neighbours": [{"atoms": "Hf6–O5", "group": "OH₂(Hf), which leaves", "length_ang": 4.036, "bond_order": 0, "charge": -0.73, "hydrogen_bonds_accepted": 0}, {"atoms": "Hf6–F7", "group": "F", "length_ang": 1.987, "bond_order": 0.69, "charge": -0.58, "hydrogen_bonds_accepted": 0}, {"atoms": "Hf6–F8", "group": "F", "length_ang": 2.012, "bond_order": 0.63, "charge": -0.61, "hydrogen_bonds_accepted": 0}, {"atoms": "Hf6–F9", "group": "F", "length_ang": 1.985, "bond_order": 0.69, "charge": -0.58, "hydrogen_bonds_accepted": 0}, {"atoms": "Hf6–O10", "group": "OH₂", "length_ang": 2.22, "bond_order": 0.4, "charge": -0.71, "hydrogen_bonds_accepted": 0}, {"atoms": "Hf6–O12", "group": "OH₂", "length_ang": 2.221, "bond_order": 0.4, "charge": -0.72, "hydrogen_bonds_accepted": 0}, {"atoms": "Hf6–O13", "group": "OH", "length_ang": 2.067, "bond_order": 0.65, "charge": -0.85, "hydrogen_bonds_accepted": 1}]}], "barrier": {"at_25_C_kJ_per_mol": {"ωB97M-V": 63.8, "PBE0-D3(BJ)": 58.0, "r²SCAN-D4": 59.1, "LC-ωPBE-D3(BJ)": 65.6, "ωB97M-V in C-PCM": 75.7}, "range_over_the_methods_kJ_per_mol": 17.7, "that_range_as_percent_of_ωB97M-V's_barrier": 28, "by_ωB97M-V_it_runs": "from the reactants' complex to saddle 1", "its_parts_by_ωB97M-V_kJ_per_mol": {"energy_in_a_vacuum": 74.3, "the_continuum": -8.5, "zero_point_energy": -1.8, "thermal_enthalpy": -0.4, "minus_T_times_entropy": 0.1}, "the_same_rise_by_the_structures'_B3LYP-D4_kJ_per_mol": 56.7}, "rates": [{"celsius": 25, "barrier_by_ωB97M-V_kJ_per_mol": 63.8, "log10_of_the_rate_per_second_in_pure_water": {"ωB97M-V": 1.6, "PBE0-D3(BJ)": 2.6, "r²SCAN-D4": 2.4, "LC-ωPBE-D3(BJ)": 1.3, "ωB97M-V in C-PCM": -0.5}}, {"celsius": 80, "barrier_by_ωB97M-V_kJ_per_mol": 63.9, "log10_of_the_rate_per_second_in_pure_water": {"ωB97M-V": 3.4, "PBE0-D3(BJ)": 4.3, "r²SCAN-D4": 4.1, "LC-ωPBE-D3(BJ)": 3.1, "ωB97M-V in C-PCM": 1.6}}, {"celsius": 160, "barrier_by_ωB97M-V_kJ_per_mol": 64.2, "log10_of_the_rate_per_second_in_pure_water": {"ωB97M-V": 5.2, "PBE0-D3(BJ)": 5.9, "r²SCAN-D4": 5.8, "LC-ωPBE-D3(BJ)": 5.0, "ωB97M-V in C-PCM": 3.8}}], "net_reaction": {"about": "That bond's reaction with the neutral reagent, between separate molecules in the continuum with no explicit water, each at 1 mol/L but for water, which is pure. Against eight measured equilibria, ωB97M-V's net reactions are 28 kJ/mol (109%) too favourable for the four in which HF replaces a borate's OH, and 6 (47%) off on average for the rest.", "smiles": "O + [OH][Hf]([OH])([OH])[O][Hf]([F])([F])[F] >> [OH][Hf]([F])([F])[F] + [OH][Hf]([OH])([OH])[OH]", "free_energy_at_25_C_kJ_per_mol": {"ωB97M-V": 10.1, "PBE0-D3(BJ)": 11.7, "r²SCAN-D4": 10.5, "LC-ωPBE-D3(BJ)": 10.4, "CCSD(T)": 15.8, "ωB97M-V in C-PCM": 14.4}, "energy_without_thermal_terms_by_ωB97M-V_kJ_per_mol": 38.2}, "starts_in_the_search": 12309, "series": ["MF₃–OM(OH)₃, in which what changes is the element M", "HfF₃–OHf(OH)₃ with each etchant"], "structures_ang": {"the separate cluster": ["O 0.570 2.279 -0.109", "Hf -0.566 0.738 -0.627", "O -0.339 0.314 -2.553", "O -2.470 1.109 -0.211", "O 0.005 -0.851 0.437", "Hf 1.151 -1.967 1.503", "F 2.471 -0.810 2.366", "F 2.003 -3.261 0.305", "F 0.029 -2.851 2.841", "H 0.276 3.171 0.126", "H 0.057 0.878 -3.232", "H -3.187 1.251 -0.846"], "the reactants' complex": ["O 0.914 -1.034 -1.616", "Hf -0.980 -0.513 -1.048", "O -1.856 -2.270 -1.472", "O -1.550 0.516 -2.661", "O -0.065 1.172 0.004", "Hf 1.666 1.502 1.262", "F 3.398 1.572 2.258", "F 0.692 2.761 2.454", "F 2.272 2.986 0.038", "O 1.089 -0.229 2.255", "O -2.944 0.321 -0.141", "O -0.875 -1.302 1.051", "O 2.710 0.124 -0.194", "H 1.126 -1.919 -1.947", "H -1.924 -3.065 -0.927", "H -2.370 0.979 -2.879", "H 3.399 0.505 -0.760", "H 1.716 -0.849 2.652", "H -3.715 0.395 -0.728", "H -3.267 -0.077 0.685", "H -0.082 -0.941 1.602", "H -0.916 -2.262 1.172", "H 2.060 -0.375 -0.805", "H -0.498 2.002 -0.255"], "saddle 1": ["O -0.268 -0.873 -1.484", "Hf 1.617 -0.479 -0.348", "O 3.198 0.471 0.435", "O 2.511 -2.193 -0.826", "O 0.613 -1.051 1.279", "Hf -2.427 0.015 1.663", "F -1.710 1.606 0.596", "F -2.821 -1.698 2.616", "F -1.024 0.435 3.038", "O -2.447 -0.965 -0.146", "O 0.681 1.607 -0.428", "O 2.175 0.244 -2.494", "O -4.184 0.834 2.088", "H -0.429 -0.453 -2.343", "H 3.252 1.383 0.750", "H 3.159 -2.433 -1.500", "H -1.160 -0.909 -0.979", "H -2.806 -1.864 -0.185", "H -0.240 1.663 -0.057", "H 1.191 2.327 -0.025", "H 3.052 -0.011 -2.828", "H 2.073 1.189 -2.695", "H -4.458 1.709 1.776", "H 0.452 -0.555 2.097"], "the products' complex": ["O -1.744 1.528 -2.808", "Hf -1.211 1.515 -0.929", "O 0.824 1.529 -1.212", "O -2.193 3.168 -0.327", "O -0.530 1.483 1.216", "Hf 1.654 -1.910 1.170", "F 1.252 -2.998 2.783", "F 1.865 -3.496 -0.049", "F 3.607 -1.861 1.526", "O 1.723 -0.861 -0.785", "O -2.004 -0.314 -0.443", "O -0.549 -1.940 0.893", "O 1.424 -0.002 1.932", "H -1.990 1.519 -3.737", "H 1.168 1.854 -2.056", "H -2.791 3.636 -0.927", "H 1.402 0.092 -0.957", "H 1.661 -1.351 -1.619", "H 2.173 0.570 2.152", "H -2.525 -0.783 -1.111", "H -1.128 -2.399 1.520", "H -1.129 -1.292 0.348", "H -1.212 1.425 1.903", "H 0.250 0.885 1.515"]}, "run_times": ["search by a learned potential (OrbMol-v2) plus a model of solvation (24 atoms): 792 s on 32 vCPUs (AMD EPYC).", "convergence of saddles, with the descents to their ends, by B3LYP-D4 in C-PCM water, in PySCF (24 atoms): 814 s on 8 vCPUs (AMD EPYC).", "relaxation of the lowest candidates by B3LYP-D4 in C-PCM water, in PySCF, 3 runs (12 to 24 atoms): 631 to 713 s each on 8 vCPUs (AMD EPYC, Intel Xeon).", "search by a learned potential (OrbMol-v2) plus a model of solvation, 5 runs (12 to 24 atoms): 88 to 818 s each on 16 vCPUs (AMD EPYC).", "vibrations by B3LYP-D4 in C-PCM water, in PySCF, 4 runs (12 to 24 atoms): 223 to 1,437 s each on 16 vCPUs (AMD EPYC).", "def2-TZVPD single points in PySCF, in four functionals in SMD water, and in ωB97M-V also in C-PCM and a vacuum, 3 runs (24 atoms): 659 to 818 s each on 8 vCPUs (AMD EPYC, Intel Xeon).", "relaxation of the lowest candidates by B3LYP-D4 in C-PCM water, in PySCF, 4 runs (3 to 12 atoms): 17 to 189 s each on 4 vCPUs (AMD EPYC, Intel Xeon).", "vibrations by B3LYP-D4 in C-PCM water, in PySCF, 4 runs (3 to 12 atoms): 7 to 235 s each on 4 vCPUs (AMD EPYC, Intel Xeon).", "search by a learned potential (OrbMol-v2) plus a model of solvation, 3 runs (3 to 9 atoms): 10 to 290 s each on 4 vCPUs (AMD EPYC).", "def2-TZVPD single points in PySCF, in four functionals in SMD water, and in ωB97M-V also in C-PCM and a vacuum, 5 runs (3 to 12 atoms): 18 to 436 s each on 4 vCPUs (AMD EPYC, Intel Xeon)."]}